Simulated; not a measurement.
{"formula": "CaCO3", "space_group": "Ama2", "property": "relaxed structure and formation energy", "method": {"name": "r²SCAN", "program": "dft", "known_error": "On oxides and halides in our tests, it missed measured formation enthalpies by 0.07 eV per atom and volumes by 1% on average. Its competing phases and elements may have used any of our builds. Put on one zero, their energies agreed within 0.13 meV per atom in nine of ten, but about one magnetic run in fifty ended in another state."}, "notes": ["A learned potential took the relaxation's first steps, and DFT finished it. No distortion of lower symmetry was looked for, except any that an order of spins or orbitals brings, so the crystal may be unstable against one.", "The hull is built from a list of measured and predicted phases of these elements, in the same method. Most of those were relaxed by a learned potential and then loosely by DFT, which in a few left the potential's cell as it was.", "A label such as O1 counts that element's sites, in the structure's order.", "The formation energy is relative to fcc Ca, graphite and O₂ molecules.", "The gap in r²SCAN is typically 20 to 30% too narrow, by our tests."], "structure": {"cell": {"a": 8.507, "b": 6.364, "c": 4.524}, "sites": [["Ca", "4a", 0, 0, 0], ["C", "4b", 0.25, 0.1439, 0.4382], ["O", "4b", 0.25, 0.1068, 0.1597], ["O", "8c", 0.117, 0.1647, 0.5713]], "relaxed_in": "r²SCAN", "before_relaxation": {"source": "a calculated one from the Alexandria database", "space_group": "Ama2", "cell": {"a": 8.529, "b": 6.543, "c": 4.598}, "sites": [["Ca", "4a", 0, 0, 0], ["C", "4b", 0.25, 0.1438, 0.4466], ["O", "4b", 0.25, 0.0984, 0.1724], ["O", "8c", 0.1161, 0.1688, 0.5778]]}}, "values": {"formation_energy_eV_per_atom": -2.388, "energy_above_hull_meV_per_atom": 46, "cohesive_energy_eV_per_atom": 6.03, "band_gap_eV": 5.26, "gap_is_direct": false, "least_direct_gap_eV": 5.67, "density_g_per_cm3": 2.71, "volume_Å3_per_atom": 12.25, "magnetic_order": "none", "dimensions_of_bonding": 3, "is_polar": true, "nearest_neighbours_Å": {"C–O": 1.28, "Ca–O": 2.35}, "neighbours": {"Ca": "8 O (6 at 2.35 to 2.42 and 2 at 2.96 Å)", "C": "3 O (1 at 1.28 and 2 at 1.29 Å)", "O1": "1 C at 1.28 Å and 2 Ca at 2.35 Å", "O2": "1 C at 1.29 Å and 3 Ca (1 at 2.38, 1 at 2.42 and 1 at 2.96 Å)"}, "shortest_distances_of_other_pairs_Å": {"Ca–C": 3.05, "Ca–Ca": 3.9}, "lowest_mixture_of_other_formulas": [{"formula": "Ca2CO4", "space_group": "Pnma", "share_of_atoms": 0.7, "formation_energy_eV_per_atom": -2.573}, {"formula": "CO2", "space_group": "Pa-3", "share_of_atoms": 0.3, "formation_energy_eV_per_atom": -1.365, "structure_is_from": "the Materials Project"}], "energy_above_that_mixture_meV_per_atom": -177}, "measured": ["Measured on CaCO3 (R-3c): cohesive energy 2849.3 kJ/mol (298.15 K, enthalpy of atomisation at 298 K).", "Measured on CaCO3 (R-3c): cohesive energy 2849.3 kJ/mol (298 K, enthalpy of atomisation at 298.15 K).", "Measured on CaCO3 (R-3c): cohesive energy 2850 kJ/mol (standard enthalpy of atomization).", "Measured on CaCO3 (calcite, R-3c): density 2.71 g/cm³ (at STP).", "Measured on CaCO3 (calcite, R-3c): density 2.711 g/cm³ (298 K).", "Measured on CaCO3 (hexagonal): density 2.71 g/cm³ (single crystal).", "Measured on CaCO3 (R-3c): formation enthalpy -1207.6 kJ/mol, or -2.5032 eV/atom (298 K).", "Measured on CaCO3 (calcite, R-3c): formation enthalpy -1206.9 kJ/mol (298 K).", "Measured on CaCO3 (R-3c): formation enthalpy -1207.6 kJ/mol (298 K).", "Measured: volume 12.22 Å³/atom (diffraction).", "Measured: volume 12.51 Å³/atom (293 K, diffraction)."], "notes_on_the_results": {"notes": ["Through its 8 O, Ca shares edges with 6 Ca and 2 C, and corners with 2 Ca and 4 C. Through its 3 O, C shares edges with 2 Ca, and corners with 4 Ca.", "The crystal lies 46 meV per atom above another structure of this formula, a measured one (COD 9000965) in space group R-3c. That structure has a formation energy of −2.433 eV per atom and 12.3 Å³ per atom, and is listed with 10 atoms in its primitive cell. On its own mesh of k-points, that structure's gap is 5.8 eV in r²SCAN.", "No moments survive from a start with parallel spins.", "The band gap is indirect, from a point near k = (0, 0, 0.65) to Γ. The least direct gap lies at a point near k = (0, 0.01, 0.36). Here k is in the reciprocal axes of the conventional cell."]}, "run_times": {"relaxation_and_ground_state": ["The learned potential PET-MAD, first guess at the structure, which DFT may not use (10 atoms): 12 s on 4 vCPUs (AMD EPYC).", "r²SCAN single point, 2 runs (10 atoms): 13 s (96 k-points, spin-polarised) and 18 s (288 k-points) on 4 vCPUs (Intel Xeon).", "r²SCAN relaxation (10 atoms, 96 k-points, 6 steps): 15 s on 4 vCPUs (Intel Xeon).", "r²SCAN single point with band energies, 3 runs (10 atoms, 96 k-points): from 8 s (bands at 11 k-points) to 30 s (bands at 123 k-points) on 4 vCPUs (Intel Xeon), summing to 47 s.", "Together these used 7.0 vCPU-minutes."]}}